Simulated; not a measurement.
{"formula": "Ti2GeSi3", "space_group": "C222_1", "property": "vacancy", "of": {"defect": "Si vacancy", "site": ["Si", "4b", 0, 0.0873, 0.25], "charge": 0}, "method": {"name": "r²SCAN supercell, relaxed in a fixed cell", "program": "dft", "known_error": "In 25 pure metals the vacancy's energy was 0.3 eV from the measured one on average and up to 1.1 eV off; no alloy or metallic compound was checked, and of magnetic compounds only two oxides, whose O vacancies were 0.3 and 0.9 eV too high."}, "notes": ["It is in a supercell of 48 atoms that repeats every 9.6 Å.", "In the compound the chemical potential of Si is at most its element's, and wherever it is lower, the vacancy costs less by as much.", "An element's sites are numbered in the order in which the structure lists them."], "values": {"formation_energy_with_its_atom_put_in_its_element_eV": 2.14, "the_same_with_no_atom_moved_eV": 2.34, "element_as": "Si (space group Fd-3m)", "change_of_net_moment_muB": 0.0}, "structure": {"cell": {"a": 4.843, "b": 8.335, "c": 8.581}, "sites": [["Ti", "4a", 0.2472, 0, 0], ["Ti", "4b", 0, 0.751, 0.25], ["Ge", "4b", 0, 0.4146, 0.25], ["Si", "4b", 0, 0.0873, 0.25], ["Si", "8c", 0.244, 0.1638, 0.4968]], "relaxed_in": "r²SCAN", "starting_structure": "an ordered model of a disordered alloy, made by putting other elements into a structure from the Materials Project or the Crystallography Open Database and relaxing it with the learned potential PET-OMat"}, "ground_state": {"method": "r²SCAN", "program": "dft", "energy_above_hull_meV_per_atom": 65, "magnetic_order": "none"}, "notes_on_the_results": {"notes": ["Of the sites that DFT relaxed, the cheapest is Si1.", "Relaxing moves the nearest atoms: 2 Si by under 0.01 Å on average; 5 Ti by 0.02 Å outwards on average; 3 Ge by 0.16 Å inwards on average.", "A learned potential (PET-OMat) gave DFT its first guesses. It also pushed the atoms around this vacancy to look for other minima, and found two low ones. None of those led DFT to a clearly lower form. Also relaxed: Si2, 0.13 eV higher (its largest move is Si's 0.12 Å)."]}, "run_times": {"this_property": ["The learned potential PET-OMat, relaxations of a supercell with a vacancy (47 atoms, 2 defect positions): 60 s on 16 vCPUs (Intel Xeon).", "r²SCAN relaxation in a fixed cell, 6 runs (3×3×3 k-mesh): from 25 s (47 atoms, 4 steps) to 95 s (47 atoms, 9 steps) on 16 vCPUs (AMD EPYC), summing to 5.8 min.", "r²SCAN single point, 15 runs: from 13 s (12 atoms, 864 k-points) to 3.2 min (47 atoms, 6×6×6 k-mesh) on 16 vCPUs (AMD EPYC), summing to 17 min.", "r²SCAN single point (12 atoms, 108 k-points): 13 s on 4 vCPUs (AMD EPYC).", "Together these used 6.3 vCPU-hours.", "Its runs, timed or not, include those on the perfect crystal, but not any shared ones behind its element's energy."]}}